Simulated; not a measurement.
{"series": "surface segregation, as the crystal changes (dopant: Sb; its sublattice: anion sites; face: (10-10); cover: none)", "what_changes": "the crystal", "about": "These values are gathered from the members' own records, and the series may have further members that aren't given here. A pair of members is compared in the methods that have both. The methods disagree on it if two put it in opposite orders, each by more than any stated margin, and it's otherwise too close to tell if one is within that margin. Signs are counted likewise. A percentage is null where the mean size is within the margin. Agreement between methods doesn't show that they're right.", "quantities": [{"quantity": "the segregation energy from a deep layer to the lowest site in the outermost layer of the atoms that it replaces, with any cover left in place, in eV", "methods_and_checks": ["Plane-wave PAW DFT on slabs in the DFT code, with no zero-point terms. The structures were relaxed with r²SCAN+rVV10, and any other method is a single point on those. This sort of step missed our check against measurements. Against 6 measured segregation enthalpies on Si(001) and Ge(001), r²SCAN+rVV10 was off by 0.29 eV on average (53% of their mean size), and too low in 4. On the same structures the error was 0.30 eV (53%) in HSE06-D3(BJ), 0.26 eV (47%) in rev-vdW-DF2, 0.28 eV (51%) in RPBE. Of 9 differences over 0.3 eV between those cases, r²SCAN+rVV10 had the right sign in 8, and was off by 0.39 eV (72%) on average. The references are all one laboratory's, from growth that may not have reached equilibrium, and no compound was checked. RPBE has no dispersion term, so can put a state that dispersion binds, as it does a large adsorbed molecule, far too high. The methods' agreement is therefore also counted without it. "], "members": [{"member": "AlN", "note": "Its own record lists a doubt.", "r²SCAN+rVV10": -6.98, "HSE06-D3(BJ)": -6.52, "rev-vdW-DF2": -6.7, "RPBE": -6.89, "ωB97M-V": -6.78}, {"member": "GaN", "note": "Its own record lists a doubt.", "r²SCAN+rVV10": -5.51, "HSE06-D3(BJ)": -5.22, "rev-vdW-DF2": -5.41, "RPBE": -5.58, "ωB97M-V": -5.47}, {"member": "InN", "note": "Its own record lists a doubt.", "r²SCAN+rVV10": -3.6, "HSE06-D3(BJ)": -3.41, "rev-vdW-DF2": -3.52, "RPBE": -3.67}], "agreement": {"margin": 0.03, "all methods but RPBE": {"on_each_member's_sign": {"agree": 3, "disagree": 0}, "on_each_pair's_order": {"agree": 3, "disagree": 0}}, "all methods": {"on_each_member's_sign": {"agree": 3, "disagree": 0}, "on_each_pair's_order": {"agree": 3, "disagree": 0}}, "HSE06-D3(BJ) against r²SCAN+rVV10": {"on_each_member's_sign": {"agree": 3, "disagree": 0}, "on_each_pair's_order": {"agree": 3, "disagree": 0}, "mean_difference": 0.313, "mean_absolute_difference_as_percent_of_the_mean_size": 5.8, "mean_absolute_difference_in_changes_between_members_as_percent_of_their_mean_size": 8.0}, "rev-vdW-DF2 against r²SCAN+rVV10": {"on_each_member's_sign": {"agree": 3, "disagree": 0}, "on_each_pair's_order": {"agree": 3, "disagree": 0}, "mean_difference": 0.153, "mean_absolute_difference_as_percent_of_the_mean_size": 2.9, "mean_absolute_difference_in_changes_between_members_as_percent_of_their_mean_size": 5.9}, "ωB97M-V against r²SCAN+rVV10": {"on_each_member's_sign": {"agree": 2, "disagree": 0}, "on_each_pair's_order": {"agree": 1, "disagree": 0}, "mean_difference": 0.12, "mean_absolute_difference_as_percent_of_the_mean_size": 1.9, "mean_absolute_difference_in_changes_between_members_as_percent_of_their_mean_size": 10.9}, "RPBE against r²SCAN+rVV10": {"on_each_member's_sign": {"agree": 3, "disagree": 0}, "on_each_pair's_order": {"agree": 3, "disagree": 0}, "mean_difference": -0.0167, "mean_absolute_difference_as_percent_of_the_mean_size": 1.4, "mean_absolute_difference_in_changes_between_members_as_percent_of_their_mean_size": 4.7}}}, {"quantity": "the segregation energy from a deep layer to the lowest site in the second outermost layer of the atoms that it replaces, with any cover left in place, in eV", "methods_and_checks": ["Plane-wave PAW DFT on slabs in the DFT code, with no zero-point terms. The structures were relaxed with r²SCAN+rVV10, and any other method is a single point on those. This sort of step missed our check against measurements. Against 6 measured segregation enthalpies on Si(001) and Ge(001), r²SCAN+rVV10 was off by 0.29 eV on average (53% of their mean size), and too low in 4. On the same structures the error was 0.30 eV (53%) in HSE06-D3(BJ), 0.26 eV (47%) in rev-vdW-DF2, 0.28 eV (51%) in RPBE. Of 9 differences over 0.3 eV between those cases, r²SCAN+rVV10 had the right sign in 8, and was off by 0.39 eV (72%) on average. The references are all one laboratory's, from growth that may not have reached equilibrium, and no compound was checked. RPBE has no dispersion term, so can put a state that dispersion binds, as it does a large adsorbed molecule, far too high. The methods' agreement is therefore also counted without it. "], "members": [{"member": "AlN", "note": "Its own record lists a doubt.", "r²SCAN+rVV10": -4.86, "HSE06-D3(BJ)": -4.3, "rev-vdW-DF2": -4.94, "RPBE": -5.36, "ωB97M-V": -4.42}, {"member": "GaN", "note": "Its own record lists a doubt.", "r²SCAN+rVV10": -3.65, "HSE06-D3(BJ)": -3.22, "rev-vdW-DF2": -3.77, "RPBE": -4.09}, {"member": "InN", "note": "Its own record lists a doubt.", "r²SCAN+rVV10": -1.34, "HSE06-D3(BJ)": -1.07, "rev-vdW-DF2": -1.3, "RPBE": -1.36}], "agreement": {"margin": 0.03, "all methods but RPBE": {"on_each_member's_sign": {"agree": 3, "disagree": 0}, "on_each_pair's_order": {"agree": 3, "disagree": 0}}, "all methods": {"on_each_member's_sign": {"agree": 3, "disagree": 0}, "on_each_pair's_order": {"agree": 3, "disagree": 0}}, "HSE06-D3(BJ) against r²SCAN+rVV10": {"on_each_member's_sign": {"agree": 3, "disagree": 0}, "on_each_pair's_order": {"agree": 3, "disagree": 0}, "mean_difference": 0.42, "mean_absolute_difference_as_percent_of_the_mean_size": 12.8, "mean_absolute_difference_in_changes_between_members_as_percent_of_their_mean_size": 8.2}, "rev-vdW-DF2 against r²SCAN+rVV10": {"on_each_member's_sign": {"agree": 3, "disagree": 0}, "on_each_pair's_order": {"agree": 3, "disagree": 0}, "mean_difference": -0.0533, "mean_absolute_difference_as_percent_of_the_mean_size": 2.4, "mean_absolute_difference_in_changes_between_members_as_percent_of_their_mean_size": 4.5}, "RPBE against r²SCAN+rVV10": {"on_each_member's_sign": {"agree": 3, "disagree": 0}, "on_each_pair's_order": {"agree": 3, "disagree": 0}, "mean_difference": -0.32, "mean_absolute_difference_as_percent_of_the_mean_size": 9.7, "mean_absolute_difference_in_changes_between_members_as_percent_of_their_mean_size": 13.6}}}]}